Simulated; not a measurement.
{"formula": "PdSeO3", "space_group": "P2_1/m", "property": "point defect", "of": {"defect": "Cl on O's site", "site": ["O", "4f", 0.2966, 0.5395, 0.2901]}, "method": {"name": "r²SCAN+rVV10 supercell at one k-point, searched from several starting structures in PBEsol, relaxed in VASP, given its energies by single points in our DFT code, corrected for its size, and set against HSE06's band edges", "program": "VASP 6.6.1 for the supercells' structures, with our DFT code for their energies, our DFT code for the band edges and the permittivity, and pydefect 0.10.1 for the correction", "known_error": "Twenty donors' levels were 0.15 eV from measured ones on average, but the seven deeper than 0.1 eV were 0.4 off and the worst 1.4; formation energies were 0.5 eV off for Schottky and Frenkel pairs, nearly all in halides, and a like calculation of neutral oxygen vacancies was 0.8 eV off. All those tests but the oxygen vacancies' had VASP's energies for the supercells, and not our DFT code's. The cells weren't relaxed again in our DFT code, which would usually change the energies only slightly. A capture's relaxation and emission peak are more sensitive to that."}, "notes": ["Charges from +1 to −1 were calculated, in a supercell of 60 atoms whose images lie 9.9 Å apart. There, at one mean-value k-point, away from Γ, VASP relaxed 13 defect structures with PBEsol, and then, with r²SCAN+rVV10, the best at each charge that the defect held. A relaxation stops, often at its first step in the second functional, once it is predicted to gain under 4 meV more in the first or 8 meV in the second, and that gain is counted. One that runs out of steps may have up to 50 meV left. The size correction (after Kumagai and Oba) uses a static permittivity of 5.1 to 7.5 by axis. Of two sites it is on the one that is lowest at a charge of +1, by 0.13 eV in PBEsol. Its other charges were started only there, and on another site its levels may differ.", "Only the nearest neighbours are listed, so longer bonds may be left out. In such a compound of Pd, HSE06's gap may be too wide as well as too narrow, and the levels' depths err with it. The edges' error also passes into the formation energies of charged states, and of those with a shallow or localised carrier.", "The remaining notes are on the crystal's structure and ground state.", "In our tests on compounds of Rh, Ir, Pd, Pt or Au with oxygen or a halogen, the gap in r²SCAN+rVV10 was typically 30 to 50% narrower than HSE06's, which may itself be too wide."], "caution": "Some of these results are doubtful; see the notes after them.", "values": {"host_band_gap_eV": 2.84, "stable_charges": [1, 0], "further_charges_may_be_stable": true, "transition_levels": [{"charges": "+1/0", "above_valence_band_eV": 1.23, "below_conduction_band_eV": 1.61}], "formation_energy_with_fermi_level_at_valence_band_top_eV": {"+1": 0.77, "0": 2.0}, "formation_energy_with_fermi_level_in_mid_gap_eV": 2.0, "growth_for_these_energies": {"chemical_potentials_from_elements_at_0_K_eV": {"Cl": -1.2, "O": -0.92}, "in_equilibrium_with": ["Cl₂ gas at 1000 K and 1 bar", "solid PdO from the Materials Project", "solid PdSe₂O₅ from the Materials Project", "solid PdSe from the Materials Project"]}, "unpaired_electrons": {"+1": 0, "0": 1}, "capture_of_a_carrier": {"charge_before": 1, "captures": "electron", "zero_phonon_line_eV": 1.61, "relaxation_energy_eV": null, "mean_phonon_energy_meV": null, "huang_rhys_factor": null, "classical_barrier_to_nonradiative_capture_eV": null, "emission_peak_if_radiative_eV": null, "emission_width_at_300_K_eV": null}}, "structure": {"cell": {"a": 3.87, "b": 6.385, "c": 6.112, "beta": 96.4}, "sites": [["Pd", "2a", 0, 0, 0], ["Se", "2e", 0.4376, 0.25, 0.6696], ["O", "2e", 0.2926, 0.25, 0.9411], ["O", "4f", 0.2966, 0.5395, 0.2901]], "relaxed_in": "r²SCAN+rVV10", "starting_structure": "a measured one from the Crystallography Open Database"}, "ground_state": {"method": "r²SCAN+rVV10", "program": "our DFT code", "energy_above_hull_meV_per_atom": 5, "magnetic_order": "none"}, "notes_on_the_results": {"notes": ["Aligned by the mean electrostatic potential, HSE06's valence-band top lies 0.87 eV below r²SCAN+rVV10's, and its conduction-band bottom 0.63 eV above r²SCAN+rVV10's, whose gap is 1.34 eV with the supercell's settings. Unless it is said below, a deep level stays put while those edges move, so its depth changes by that edge's shift.", "The formation energies and levels are from single points in our DFT code with r²SCAN+rVV10, at the same k-point, on the structures that VASP relaxed: the perfect cell's and the defect's at charges of +1, 0 and −1. The elements' energies are our DFT code's too, as the chemical potentials are. The structures, the spins, the orbitals that decide which states count and the relaxation that follows a capture are VASP's. So are r²SCAN's own gap and band edges above, and the energy by which the perfect crystal traps a carrier, which therefore compares only roughly with the energies here.", "It isn't clear whether one of its orbitals shifts with a band edge from r²SCAN to HSE06, which leaves its acceptor level (between 2.11 and 2.84 eV above the valence-band top) unsettled.", "At a charge of +1, it has 1 Pd at 2.25 Å and 1 Se at 2.37 Å, where O had 1 Se at 1.69 Å and 1 Pd at 2.02 Å, and lies 0.3 Å off the site. At a charge of 0, with one unpaired electron and 46% of the atoms' spin on one Se, it has 1 Pd at 2.22 Å, where O had 1 Se at 1.69 Å and 1 Pd at 2.02 Å (of which 1 Se is now 2.80 Å away), and lies 0.4 Å off the site, and one Se atom has moved 0.8 Å away from the defect's site.", "By these energies the crystal can't form from O₂ at 1000 K and 1 bar (−1.10 eV for O), so, of the growths that its competing phases allow, the one that needs the least of that gas is taken, whether or not it is the best. These energies put the crystal 5 meV per atom above its competing phases of other formulas, which is within the functional's error, so it is taken as level with them, which narrows the chemical potentials' range or fixes them.", "At a charge of +1 the defect can capture an electron from the conduction-band bottom, which frees 1.61 eV. The energy that the atoms then give to phonons is uncertain, since before they move the captured carrier may lie partly in a band, so it isn't given, and nor is what follows from it. Any error in HSE06's gap passes into these energies. The electron is taken from its band's edge, though by this method it first traps itself in this crystal, by 0.21 eV, which would lower the zero-phonon line by as much.", "These numbers aren't settled, and are only for information. With the Fermi level at the valence-band top, the formation energy came out at 5.36 eV at a charge of −1.", "The supercell's shape and volume were held, and the strain around this Cl reaches its images, so the formation energies may be too high or too low."]}, "run_times": {"this_property": ["Our DFT code, r²SCAN single point, 2 runs (10 atoms): 4 s (60 k-points) and 9 s (240 k-points) on 4 vCPUs (Intel Xeon 6975P-C).", "Our DFT code, r²SCAN single point with band energies, 4 runs (10 atoms): from 6 s (60 k-points, bands at 29 k-points) to 31 s (60 k-points, bands at 144 k-points) on 4 vCPUs (Intel Xeon), summing to 61 s.", "Our DFT code, HSE06 single point with band energies (10 atoms, 112 k-points, bands at 3 k-points): 76 s on 16 vCPUs (AMD EPYC).", "Our DFT code, r²SCAN DFPT Γ-point phonons, permittivity and Born charges with their ground state (10 atoms, 108 k-points, further k-points of its own for the field's response): 64 s on 4 vCPUs (AMD EPYC 9R45).", "pydefect, finite-size charge corrections, 13 runs: 2 to 3 s each on 4 vCPUs (AMD EPYC), summing to 34 s.", "Our DFT code, r²SCAN+rVV10 single point, 4 runs (60 atoms, 1 k-point): from 23 s (charged cell) to 43 s (spin-polarised) on 4 vCPUs (Intel Xeon), summing to 2.0 min.", "Our DFT code, r²SCAN+rVV10 single point with band energies (10 atoms, 144 k-points, bands at 4 k-points): 12 s on 4 vCPUs (Intel Xeon).", "Its runs, timed or not, include those on the perfect crystal, and any on an element, but not those behind its hull of competing phases."]}}